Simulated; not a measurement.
{"formula": "Cu2CdSiSeS3", "space_group": "Cm", "property": "point defect", "of": {"defect": "Cu vacancy"}, "method": {"name": "r²SCAN supercell at one k-point, searched from several starting structures in PBEsol, corrected for its size, and set against HSE06's band edges", "program": "VASP 6.6.1, with our DFT code for the band edges and the permittivity, and pydefect 0.10.1 for the correction"}, "notes": ["Charges from +1 to −1 were calculated, in a supercell of 48 atoms whose images lie 10.1 Å apart. There, at one mean-value k-point, away from Γ, VASP relaxed six defect structures with PBEsol, and then, with r²SCAN, the best at each charge that the defect held. A relaxation stops, often at its first step in the second functional, once it is predicted to gain under 4 meV more in the first or 8 meV in the second, and that gain is counted. One that runs out of steps may have up to 50 meV left. The size correction (after Kumagai and Oba) uses a static permittivity of 9.2 to 10.3 by axis.", "The remaining notes are on the crystal's structure and ground state.", "r²SCAN puts Cu's and Ag's filled d levels too high, so such a compound's gap is typically 0.6 to 1.1 eV too narrow, and can close."], "structure": {"cell": {"a": 7.823, "b": 7.805, "c": 6.473, "beta": 126.49}, "sites": [["Cu", "4b", 0, 0.2357, 0], ["Cd", "2a", 0.4908, 0, 0.4784], ["Si", "2a", 0.9813, 0, 0.4806], ["Se", "2a", 0.3443, 0, 0.7537], ["S", "2a", 0.8945, 0, 0.7394], ["S", "4b", 0.3595, 0.2823, 0.2265]], "relaxed_in": "r²SCAN", "starting_structure": "a calculated one from the Open Quantum Materials Database"}, "values": {"host_band_gap_eV": 2.09, "stable_charges": [0, -1], "transition_levels": [{"charges": "0/-1", "above_valence_band_eV": 0.12, "below_conduction_band_eV": 1.97, "kind": "shallow acceptor"}], "formation_energy_with_fermi_level_at_valence_band_top_eV": {"0": 1.19, "-1": 1.31}, "formation_energy_with_fermi_level_in_mid_gap_eV": 0.26, "growth_for_these_energies": {"favours_the_defect": "most", "chemical_potentials_from_elements_at_0_K_eV": {"Cu": -0.03}, "in_equilibrium_with": ["the phases into which the crystal would decompose, in its place", "solid Cu₄Si from our own calculations", "solid SiS₂ from the Materials Project", "solid Cu₅Si₂S₇ (structure by analogy)"]}}, "ground_state": {"method": "r²SCAN", "program": "our DFT code", "energy_above_hull_meV_per_atom": 14, "magnetic_order": "none"}, "notes_on_the_results": {"notes": ["Aligned by the mean electrostatic potential, HSE06's valence-band top lies 0.71 eV below r²SCAN's, and its conduction-band bottom 0.13 eV above r²SCAN's, whose gap is 1.25 eV with the supercell's settings. Unless it is said below, a deep level stays put while those edges move, so its depth changes by that edge's shift.", "The level (0/−1) is shallow: no deeper state of its hole was found by a search that began in PBEsol, and a hydrogen-like model with a calculated band mass of 0.87 free-electron masses binds it by roughly 0.12 eV.", "At a charge of −1, its 3 nearest S (at first 2.30 Å away) move by under 0.05 Å on average, and its nearest Se (at first 2.44 Å away) moves about 0.1 Å inwards.", "These energies put the crystal 14 meV per atom above its competing phases of other formulas, which is within the functional's error, so it is taken as level with them, which narrows the chemical potentials' range or fixes them.", "With the Fermi level less than 0.78 eV below the conduction-band bottom its energy is below zero, so it would form until it had pushed the Fermi level back."], "on_the_method": {"known_error": "This sort of defect wasn't checked systematically, but donors' levels deeper than 0.1 eV were 0.4 eV from measured ones on average, and anion vacancies' 0.6 eV; formation energies were 0.5 eV off for Schottky and Frenkel pairs, nearly all in halides, and a like calculation of neutral oxygen vacancies was 0.8 eV off."}}, "run_times": {"this_property": ["Our DFT code, r²SCAN single point (8 atoms, 60 k-points): 7 s on 4 vCPUs (AMD EPYC 9R45).", "Our DFT code, HSE06 single point with band energies (8 atoms, 100 k-points, bands at 3 k-points): 95 s on 16 vCPUs (AMD EPYC).", "Our DFT code, r²SCAN single point with band energies (8 atoms, 128 k-points, bands at 4 k-points): 14 s on 4 vCPUs (AMD EPYC).", "Our DFT code, r²SCAN DFPT Γ-point phonons, permittivity and Born charges with their ground state (8 atoms, 128 k-points, further k-points of its own for the field's response): 3.9 min on 16 vCPUs (Intel Xeon).", "pydefect, finite-size charge corrections, 5 runs: 2 to 3 s each on 4 vCPUs (AMD EPYC), summing to 11 s.", "Its runs, timed or not, include those on the perfect crystal, and any on an element, but not those behind its hull of competing phases."]}}